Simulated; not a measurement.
{"material": "amorphous Zn₄₀In₃₄Sn₂₆ oxide", "family": "amorphous oxide semiconductors", "design": {"base": "In", "second": "Sn", "second_percent": 26, "third": "Zn", "third_percent": 40, "fourth": null, "fourth_percent": 0}, "nominal_atomic_percent": {"In": 13.99, "O": 58.85, "Sn": 10.7, "Zn": 16.46}, "method": "One cell of this glass, which learned potentials quenched from the melt and DFT then relaxed. One cell's values scatter about the glass's. Springs kept the hot anions from pairing. So fast a quench leaves more disorder than a real glass has, and the composition may really crystallise or unmix. VASP then calculated the cells in r²SCAN+rVV10 at one k-point, without spin. A cell counts as relaxed if no force is over 0.15 eV/Å. A learned potential proposes how the ions follow a strain or a field, and directions in which it slides are pinned. That can leave one cell's modulus a fifth too high. The moduli are Voigt's averages, an upper bound. Neighbours are counted within 1.32 times the cation's usual distance to its three nearest anions, and their means are over the cations. The mean bond length averages each kind of bond's median. The formation energy is from the elements' crystals and molecules, whose runs had their own cutoff and k-meshes, with no correction. The electrons' responses are plain r²SCAN's. ε∞ is from our DFT code, by perturbation theory on a 3×3×3 mesh, with the cells as VASP had relaxed them. The ions' part of κ is VASP's, with Born charges from a finite field at one k-point. The spectrum is VASP's, of independent electrons on a 3×3×3 mesh, with the empty bands raised by HSE06's shift. Tauc's line is fitted where α is 30,000 to 200,000 per cm, and no gap is given where it ends well below the cells' lowest transitions. The index is at 633 nm, from our DFT code's ε∞, with that spectrum's dispersion.", "check_against_measurements": {"summary": "Against measurements on dense films and bulk glasses of oxides and oxynitrides, this method's mean error, and its root-mean-square error in a change, were: density 1% low and 5% (45 cases); Young's modulus 18% low and 21% (29 cases); index 1% high and 3% (34 cases); dielectric constant κ 3% low and 37% (76 cases); Tauc gap 13% low and 23% (31 cases, and 1 with no value). Over amorphous materials of all sorts, they were 1% high and 2% for 50 bond lengths, and 1% high and 13% for 53 coordination numbers. No formation energy or thermal conductivity was compared. Those cases had ε∞ from VASP's finite field at one k-point, so the index and κ with our DFT code's ε∞ haven't been compared with measurements.", "properties": {"density": {"bar": "met", "least_change_taken_as_resolved": "12%"}, "Young's modulus": {"bar": "missed, with an error in a change of 21% (23% among films), against a bar of 11% and 64% for predicting no change", "least_change_taken_as_resolved": "26%"}, "refractive index": {"bar": "missed, with an error in a change of 4.1% among films, against a bar of 3.5% and 19% for predicting no change", "least_change_taken_as_resolved": "7%"}, "dielectric constant κ": {"bar": "missed, with an error in a change of 37% (45% among films), against a bar of 15% and 90% for predicting no change", "least_change_taken_as_resolved": "57%"}, "mean bond length": {"bar": "missed, with an error in a change of 2.7% among films, against a bar of 2% and 22% for predicting no change", "least_change_taken_as_resolved": "4%"}, "mean coordination number": {"bar": "missed, with an error in a change of 13% (15% among films), against a bar of 10% and 69% for predicting no change", "least_change_taken_as_resolved": "17%"}}}, "atoms_in_the_cell": {"In": 14, "O": 59, "Sn": 11, "Zn": 16}, "density_g_per_cm3": 6.529, "youngs_modulus_gpa": 119.741, "mean_coordination": 5.415, "mean_bond_length_angstrom": 2.085, "formation_energy_ev_per_atom": -1.728, "static_dielectric_constant": 17.165, "refractive_index": 2.16, "bulk_modulus_gpa": 122.708, "shear_modulus_gpa": 44.768, "electronic_dielectric_constant": 4.402, "hse06_gap_between_levels_at_gamma_ev": 2.354, "failures": [], "structure_from_the_learned_potential": {"cubic_cell_side_angstrom": 10.79, "positions_angstrom": {"In": [[6.066, 9.078, 5.103], [10.598, 6.472, 9.819], [2.123, 9.364, 4.29], [2.485, 5.844, 2.288], [10.471, 9.083, 1.478], [9.207, 8.834, 4.675], [2.747, 7.914, 10.266], [3.786, 1.03, 2.263], [8.465, 6.504, 6.85], [1.81, 3.661, 4.755], [9.269, 3.428, 7.687], [9.843, 1.134, 5.452], [2.443, 3.261, 0.208], [3.469, 6.69, 5.335]], "O": [[8.603, 8.567, 0.519], [1.832, 5.337, 6.262], [1.871, 7.345, 3.705], [3.628, 7.302, 1.283], [9.744, 2.588, 1.587], [5.933, 3.909, 10.217], [4.907, 7.588, 3.924], [1.965, 2.015, 1.85], [8.799, 5.24, 2.873], [0.964, 2.102, 9.904], [0.772, 7.84, 0.264], [4.818, 8.29, 6.49], [7.665, 0.801, 0.722], [10.113, 6.967, 5.545], [10.102, 7.904, 8.11], [2.59, 2.689, 6.424], [5.405, 2.884, 6.826], [7.899, 9.738, 6.018], [6.293, 6.811, 1.713], [8.82, 10.632, 8.982], [6.169, 4.531, 4.247], [2.758, 10.044, 0.111], [6.783, 8.934, 8.604], [3.363, 4.961, 4.053], [7.062, 6.146, 8.353], [8.02, 2.108, 4.239], [10.581, 10.01, 5.792], [3.784, 2.167, 4.106], [4.395, 6.477, 9.632], [9.056, 5.643, 0.232], [3.678, 1.064, 8.182], [4.216, 1.612, 0.192], [8.046, 4.423, 6.206], [6.191, 0.641, 9.232], [10.097, 5.384, 7.971], [5.852, 1.93, 2.357], [8.276, 1.592, 6.908], [10.462, 0.23, 0.638], [9.292, 0.052, 3.283], [1.037, 4.954, 0.524], [3.851, 4.377, 1.435], [1.753, 6.619, 8.783], [5.802, 0.369, 6.009], [8.64, 3.158, 9.597], [2.905, 10.628, 5.713], [0.365, 2.16, 4.203], [0.984, 10.159, 2.798], [3.025, 3.568, 8.986], [2.046, 8.117, 6.241], [0.045, 2.316, 7.003], [6.636, 9.71, 3.134], [1.232, 10.652, 8.294], [5.568, 9.569, 0.391], [7.486, 7.335, 5.073], [9.651, 7.814, 2.904], [3.853, 9.907, 2.985], [4.583, 5.779, 6.974], [0.727, 4.818, 3.178], [3.914, 8.982, 8.788]], "Sn": [[4.33, 10.714, 9.82], [7.464, 9.843, 10.373], [0.209, 1.198, 2.439], [0.698, 6.811, 7.013], [1.727, 1.946, 8.065], [7.253, 10.757, 7.594], [7.464, 0.755, 2.771], [5.409, 7.421, 8.189], [5.049, 8.522, 2.098], [10.172, 4.499, 1.617], [4.062, 1.421, 5.992]], "Zn": [[6.463, 6.344, 3.7], [0.028, 6.513, 3.822], [9.367, 1.654, 10.516], [8.248, 6.95, 1.62], [10.314, 9.807, 7.813], [3.035, 5.252, 8.095], [1.204, 0.137, 10.276], [6.848, 2.195, 5.736], [4.726, 3.715, 3.235], [7.617, 4.82, 9.799], [5.97, 4.693, 6.234], [8.117, 4.083, 4.189], [2.732, 9.589, 7.337], [4.905, 3.005, 8.741], [6.161, 2.227, 0.387], [5.073, 5.577, 0.43]]}}, "structure_relaxed_by_dft": {"cubic_cell_side_angstrom": 10.764, "positions_angstrom": {"In": [[6.047, 9.056, 5.097], [10.581, 6.448, 9.801], [2.096, 9.342, 4.291], [2.48, 5.831, 2.285], [10.442, 9.058, 1.479], [9.179, 8.822, 4.649], [2.738, 7.903, 10.252], [3.762, 1.014, 2.249], [8.442, 6.515, 6.841], [1.816, 3.643, 4.734], [9.242, 3.424, 7.667], [9.83, 1.135, 5.442], [2.434, 3.257, 0.201], [3.454, 6.668, 5.321]], "O": [[8.589, 8.532, 0.505], [1.818, 5.314, 6.242], [1.854, 7.325, 3.695], [3.611, 7.298, 1.291], [9.701, 2.57, 1.579], [5.921, 3.908, 10.199], [4.891, 7.559, 3.922], [1.952, 2.02, 1.841], [8.765, 5.223, 2.855], [0.939, 2.104, 9.873], [0.771, 7.822, 0.267], [4.797, 8.282, 6.485], [7.644, 0.799, 0.72], [10.083, 6.957, 5.53], [10.058, 7.881, 8.094], [2.59, 2.69, 6.409], [5.395, 2.875, 6.806], [7.894, 9.684, 6.042], [6.272, 6.789, 1.702], [8.805, 10.621, 8.966], [6.16, 4.5, 4.238], [2.761, 10.031, 0.134], [6.752, 8.93, 8.597], [3.364, 4.948, 4.043], [7.047, 6.151, 8.345], [8.026, 2.096, 4.224], [10.577, 9.983, 5.754], [3.758, 2.153, 4.089], [4.379, 6.467, 9.624], [9.032, 5.626, 0.227], [3.663, 1.052, 8.158], [4.207, 1.624, 0.191], [8.026, 4.43, 6.192], [6.166, 0.682, 9.198], [10.072, 5.365, 7.963], [5.836, 1.926, 2.362], [8.256, 1.596, 6.889], [10.431, 0.218, 0.628], [9.271, 0.023, 3.261], [1.024, 4.947, 0.498], [3.832, 4.362, 1.432], [1.755, 6.614, 8.758], [5.8, 0.366, 5.983], [8.607, 3.142, 9.57], [2.897, 10.604, 5.702], [0.368, 2.156, 4.188], [1.001, 10.139, 2.775], [3.021, 3.552, 8.963], [2.039, 8.097, 6.228], [0.052, 2.331, 6.97], [6.633, 9.676, 3.128], [1.227, 10.625, 8.27], [5.559, 9.554, 0.398], [7.462, 7.316, 5.059], [9.624, 7.785, 2.894], [3.854, 9.881, 3.003], [4.573, 5.771, 6.962], [0.721, 4.792, 3.156], [3.909, 8.964, 8.784]], "Sn": [[4.325, 10.699, 9.8], [7.456, 9.822, 10.356], [0.206, 1.194, 2.425], [0.694, 6.79, 6.996], [1.72, 1.94, 8.04], [7.234, 10.746, 7.583], [7.448, 0.752, 2.759], [5.388, 7.408, 8.181], [5.037, 8.5, 2.099], [10.138, 4.476, 1.599], [4.056, 1.417, 5.974]], "Zn": [[6.447, 6.314, 3.69], [0.016, 6.478, 3.813], [9.363, 1.637, 10.456], [8.223, 6.922, 1.615], [10.291, 9.777, 7.782], [3.028, 5.233, 8.078], [1.201, 0.128, 10.25], [6.834, 2.2, 5.707], [4.723, 3.689, 3.217], [7.599, 4.814, 9.77], [5.955, 4.689, 6.222], [8.11, 4.074, 4.188], [2.74, 9.559, 7.323], [4.908, 2.97, 8.73], [6.16, 2.235, 0.389], [5.066, 5.558, 0.438]]}}, "run_times": ["r²SCAN response to a field in our DFT code, 4 runs (97 to 102 atoms): 26 to 31 s each on one H100."]}